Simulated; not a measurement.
{"formula": "C8H15Cl3N2O4", "space_group": "P2_1", "property": "spin–orbit splittings at the band edges", "method": {"name": "r²SCAN with spin–orbit coupling", "program": "dft", "known_error": "In our tests on 11 semiconductors with no atom heavier than tellurium, r²SCAN's split-off energies were typically 5% under the measured ones (in Carrier and Wei, arXiv:cond-mat/0403409), while its gaps are usually too narrow, and its spin splittings have had only one test against measurement (Sakano et al., arXiv:1205.3005)."}, "notes": ["The bands, and so the gap, were made self-consistent with spin–orbit coupling, with no atom moved.", "Coordinates of k are in the reciprocal axes of the conventional cell.", "The remaining notes are on the crystal's structure and ground state.", "In a crystal of molecules, the gap in r²SCAN+rVV10 was typically 35 to 45% narrower than by G₀W₀ in our tests."], "structure": {"cell": {"a": 5.613, "b": 8.929, "c": 12.331, "beta": 97.89}, "sites": [["C", "2a", 0.1056, 0, 0.1434], ["C", "2a", 0.1565, 0.8959, 0.6574], ["C", "2a", 0.1839, 0.8935, 0.7822], ["C", "2a", 0.2508, 0.8489, 0.14], ["C", "2a", 0.3573, 0.0078, 0.8388], ["C", "2a", 0.3647, 0.8814, 0.4865], ["C", "2a", 0.387, 0.3718, 0.5515], ["C", "2a", 0.3919, 0.8711, 0.6112], ["H", "2a", 0.0075, 0.9102, 0.8087], ["H", "2a", 0.0255, 0.8096, 0.6269], ["H", "2a", 0.0273, 0.7769, 0.4413], ["H", "2a", 0.0786, 1.0022, 0.6258], ["H", "2a", 0.1026, 0.1822, 0.8135], ["H", "2a", 0.2202, 0.7526, 0.3529], ["H", "2a", 0.2438, 0.7831, 0.813], ["H", "2a", 0.2568, 0.6555, 0.4721], ["H", "2a", 0.2806, 0.9878, 0.4597], ["H", "2a", 0.3079, 0.1901, 0.7286], ["H", "2a", 0.3659, 0.998, 0.9273], ["H", "2a", 0.3868, 0.2376, 0.86], ["H", "2a", 0.4692, 0.762, 0.6371], ["H", "2a", 0.4607, 0.4947, 0.1815], ["H", "2a", 0.4768, 0.4567, 0.3578], ["O", "2a", 0.2087, 0.7473, 0.2051], ["O", "2a", 0.2596, 0.4874, 0.5404], ["O", "2a", 0.3234, 0.2474, 0.5868], ["O", "2a", 0.3937, 0.8463, 0.0722], ["N", "2a", 0.2074, 0.7587, 0.4356], ["N", "2a", 0.282, 0.1636, 0.8078], ["Cl", "2a", 0.0499, 0.509, 0.7406], ["Cl", "2a", 0.1059, 0.5105, 0.9781], ["Cl", "2a", 0.31, 0.1531, 0.1464]], "relaxed_in": "r²SCAN+rVV10", "starting_structure": "a measured one from the Crystallography Open Database"}, "values": {"r²SCAN_gap_without_the_coupling_eV": 4.54, "r²SCAN_gap_with_the_coupling_eV": 4.53, "valence_top_at": "near k = (0.29, 0, −0.38)", "conduction_bottom_at": "near k = (0.33, 0, 0.33)", "valence_spin_splitting_meV": 9, "conduction_spin_splitting_meV": 8}, "ground_state": {"method": "r²SCAN+rVV10", "program": "dft", "energy_above_hull_meV_per_atom": 216, "magnetic_order": "none"}, "notes_on_the_results": {"notes": ["Without the coupling, neither edge is a threefold level that lies clear of the other bands, so no split-off energy is given.", "Spins at the valence edge: the band's two branches lie 9.4 meV apart. The edge is a valley away from the k-points at which time reversal makes them meet, so it has no linear coefficient.", "Spins at the conduction edge: the band's two branches lie 7.5 meV apart. The edge is a valley away from the k-points at which time reversal makes them meet, so it has no linear coefficient."]}, "run_times": {"this_property": ["r²SCAN single point, 2 runs (64 atoms): 13 s (16 k-points) and 20 s (72 k-points) on 16 vCPUs.", "r²SCAN single point with band energies, 2 runs (64 atoms, 16 k-points): 20 s (bands at 55 k-points) and 30 s (bands at 36 k-points) on 16 vCPUs.", "r²SCAN+SOC single point with band energies (64 atoms, 16 k-points, with a search for the band edges over many further k-points): 1.7 min on 16 vCPUs (AMD EPYC).", "Together these used 49 vCPU-minutes."]}}